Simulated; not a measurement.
{"series": "Ions by the loss of SiMe3 from Sb(SiMe3)ₙ, in the gas", "what_changes": "the number of SiMe3 ligands, n", "about": "These values are gathered from the members' own records, and the series may have further members that aren't given here. A pair of members is compared in the methods that have both. The methods disagree on it if two put it in opposite orders, each by more than any stated margin, and it's otherwise too close to tell if one is within that margin. Signs are counted likewise. A percentage is null where the mean size is within the margin. Agreement between methods doesn't show that they're right.", "quantities": [{"quantity": "the threshold at 0 K of dissociative attachment, with the electron on what is lost, in eV", "methods_and_checks": ["A threshold is the least energy that an electron has to bring for the parts at rest, with no barrier or resonance calculated, and a negative one means that the step gives out energy. Single points in PySCF, in a triple-zeta basis with diffuse functions (quadruple zeta for CCSD(T)), on ωB97X-D3(BJ) structures, with a shared spin–orbit shift and, unless the value is vertical, zero-point energy. A member may never have been made. Each ion has the lowest form that any start reached. Other isomers weren't searched for, and may lie lower. Thresholds of attachment aren't checked against measurements."], "members": [{"member": "e⁻ + Sb(SiMe3) → Sb + SiMe3⁻", "ωB97M-V": 1.47, "PBE0-D3(BJ)": 1.63, "r²SCAN-D4": 1.57, "B2GP-PLYP-D3(BJ)": 1.55, "CCSD(T)": 1.29}, {"member": "e⁻ + Sb(SiMe3)2 → Sb(SiMe3) + SiMe3⁻", "ωB97M-V": 1.66, "PBE0-D3(BJ)": 1.8, "r²SCAN-D4": 1.7, "B2GP-PLYP-D3(BJ)": 1.77, "CCSD(T)": 1.56}, {"member": "e⁻ + Sb(SiMe3)3 → Sb(SiMe3)2 + SiMe3⁻", "ωB97M-V": 1.89, "PBE0-D3(BJ)": 2.02, "r²SCAN-D4": 1.87, "B2GP-PLYP-D3(BJ)": 2.02}], "agreement": {"margin": 0.05, "all methods": {"on_each_member's_sign": {"agree": 3, "disagree": 0}, "on_each_pair's_order": {"agree": 3, "disagree": 0}}, "PBE0-D3(BJ) against ωB97M-V": {"on_each_member's_sign": {"agree": 3, "disagree": 0}, "on_each_pair's_order": {"agree": 3, "disagree": 0}, "mean_difference": 0.143, "mean_absolute_difference_as_percent_of_the_mean_size": 8.6, "mean_absolute_difference_in_changes_between_members_as_percent_of_their_mean_size": 7.1}, "r²SCAN-D4 against ωB97M-V": {"on_each_member's_sign": {"agree": 3, "disagree": 0}, "on_each_pair's_order": {"agree": 3, "disagree": 0}, "mean_difference": 0.04, "mean_absolute_difference_as_percent_of_the_mean_size": 3.2, "mean_absolute_difference_in_changes_between_members_as_percent_of_their_mean_size": 28.6}, "B2GP-PLYP-D3(BJ) against ωB97M-V": {"on_each_member's_sign": {"agree": 3, "disagree": 0}, "on_each_pair's_order": {"agree": 3, "disagree": 0}, "mean_difference": 0.107, "mean_absolute_difference_as_percent_of_the_mean_size": 6.4, "mean_absolute_difference_in_changes_between_members_as_percent_of_their_mean_size": 11.9}, "CCSD(T) against ωB97M-V": {"on_each_member's_sign": {"agree": 2, "disagree": 0}, "on_each_pair's_order": {"agree": 1, "disagree": 0}, "mean_difference": -0.14, "mean_absolute_difference_as_percent_of_the_mean_size": 8.9, "mean_absolute_difference_in_changes_between_members_as_percent_of_their_mean_size": 42.1}}}, {"quantity": "the threshold at 0 K of dissociative ionisation, in eV", "methods_and_checks": ["A threshold is the least energy that an electron has to bring for the parts at rest, with no barrier or resonance calculated, and a negative one means that the step gives out energy. Single points in PySCF, in a triple-zeta basis with diffuse functions (quadruple zeta for CCSD(T)), on ωB97X-D3(BJ) structures, with a shared spin–orbit shift and, unless the value is vertical, zero-point energy. A member may never have been made. Each ion has the lowest form that any start reached. Other isomers weren't searched for, and may lie lower. The check that follows covers only the members that are marked as within it. On 16 measured thresholds of dissociative ionisation (of halomethanes, three hydrides and three carbonyls), ωB97M-V is off by a mean of 0.25 eV (2.1%), which passes the limit of 3% that was set beforehand, as do its trends."], "members": [{"member": "e⁻ + Sb(SiMe3) → Sb⁺ + SiMe3 + 2 e⁻", "note": "One determinant may give only part of the spin–orbit lowering of the free Sb⁺, so thresholds that produce it may be too high.", "ωB97M-V": 10.98, "PBE0-D3(BJ)": 11.08, "r²SCAN-D4": 11.13, "B2GP-PLYP-D3(BJ)": 10.93, "CCSD(T)": 10.91}, {"member": "e⁻ + Sb(SiMe3)2 → Sb(SiMe3)⁺ (rearranged) + SiMe3 + 2 e⁻", "note": "Sb(SiMe3)⁺ has 1 new Sb–C contact at a bonding distance (2.33 Å). So this value isn't comparable with an intact ion's.", "ωB97M-V": 10.19, "PBE0-D3(BJ)": 10.08, "r²SCAN-D4": 9.98, "B2GP-PLYP-D3(BJ)": 10.19, "CCSD(T)": 10.24}, {"member": "e⁻ + Sb(SiMe3)3 → Sb(SiMe3)2⁺ + SiMe3 + 2 e⁻", "note": "The methods disagree on the spin of Sb(SiMe3)2⁺: the triplet is lower in r²SCAN-D4 and B2GP-PLYP-D3(BJ), by up to 0.10 eV. The relaxed Sb(SiMe3)2⁺ is taken as the singlet in every method.", "ωB97M-V": 9.91, "PBE0-D3(BJ)": 9.81, "r²SCAN-D4": 9.7, "B2GP-PLYP-D3(BJ)": 9.93}], "agreement": {"margin": 0.05, "all methods": {"on_each_member's_sign": {"agree": 3, "disagree": 0}, "on_each_pair's_order": {"agree": 3, "disagree": 0}}, "PBE0-D3(BJ) against ωB97M-V": {"on_each_member's_sign": {"agree": 3, "disagree": 0}, "on_each_pair's_order": {"agree": 3, "disagree": 0}, "mean_difference": -0.0367, "mean_absolute_difference_as_percent_of_the_mean_size": 1.0, "mean_absolute_difference_in_changes_between_members_as_percent_of_their_mean_size": 19.6}, "r²SCAN-D4 against ωB97M-V": {"on_each_member's_sign": {"agree": 3, "disagree": 0}, "on_each_pair's_order": {"agree": 3, "disagree": 0}, "mean_difference": -0.09, "mean_absolute_difference_as_percent_of_the_mean_size": 1.8, "mean_absolute_difference_in_changes_between_members_as_percent_of_their_mean_size": 33.6}, "B2GP-PLYP-D3(BJ) against ωB97M-V": {"on_each_member's_sign": {"agree": 3, "disagree": 0}, "on_each_pair's_order": {"agree": 3, "disagree": 0}, "mean_difference": -0.01, "mean_absolute_difference_as_percent_of_the_mean_size": 0.2, "mean_absolute_difference_in_changes_between_members_as_percent_of_their_mean_size": 6.5}, "CCSD(T) against ωB97M-V": {"on_each_member's_sign": {"agree": 2, "disagree": 0}, "on_each_pair's_order": {"agree": 1, "disagree": 0}, "mean_difference": -0.01, "mean_absolute_difference_as_percent_of_the_mean_size": 0.6, "mean_absolute_difference_in_changes_between_members_as_percent_of_their_mean_size": 15.2}}}, {"quantity": "the threshold at 0 K of dissociative attachment, with the electron on what remains, in eV", "methods_and_checks": ["A threshold is the least energy that an electron has to bring for the parts at rest, with no barrier or resonance calculated, and a negative one means that the step gives out energy. Single points in PySCF, in a triple-zeta basis with diffuse functions (quadruple zeta for CCSD(T)), on ωB97X-D3(BJ) structures, with a shared spin–orbit shift and, unless the value is vertical, zero-point energy. A member may never have been made. Each ion has the lowest form that any start reached. Other isomers weren't searched for, and may lie lower. Thresholds of attachment aren't checked against measurements."], "members": [{"member": "e⁻ + Sb(SiMe3) → Sb⁻ + SiMe3", "ωB97M-V": 1.33, "PBE0-D3(BJ)": 1.29, "r²SCAN-D4": 1.18, "B2GP-PLYP-D3(BJ)": 1.36, "CCSD(T)": 1.23}, {"member": "e⁻ + Sb(SiMe3)2 → Sb(SiMe3)⁻ + SiMe3", "ωB97M-V": 1.09, "PBE0-D3(BJ)": 1.07, "r²SCAN-D4": 0.92, "B2GP-PLYP-D3(BJ)": 1.11, "CCSD(T)": 0.96}, {"member": "e⁻ + Sb(SiMe3)3 → Sb(SiMe3)2⁻ + SiMe3", "ωB97M-V": 1.07, "PBE0-D3(BJ)": 1.06, "r²SCAN-D4": 0.86, "B2GP-PLYP-D3(BJ)": 1.08}], "agreement": {"margin": 0.05, "all methods": {"on_each_member's_sign": {"agree": 3, "disagree": 0}, "on_each_pair's_order": {"agree": 2, "disagree": 0, "too_close_to_tell": 1}}, "PBE0-D3(BJ) against ωB97M-V": {"on_each_member's_sign": {"agree": 3, "disagree": 0}, "on_each_pair's_order": {"agree": 2, "disagree": 0, "too_close_to_tell": 1}, "mean_difference": -0.0233, "mean_absolute_difference_as_percent_of_the_mean_size": 2.0, "mean_absolute_difference_in_changes_between_members_as_percent_of_their_mean_size": 11.5}, "r²SCAN-D4 against ωB97M-V": {"on_each_member's_sign": {"agree": 3, "disagree": 0}, "on_each_pair's_order": {"agree": 2, "disagree": 0, "too_close_to_tell": 1}, "mean_difference": -0.177, "mean_absolute_difference_as_percent_of_the_mean_size": 15.2, "mean_absolute_difference_in_changes_between_members_as_percent_of_their_mean_size": 23.1}, "B2GP-PLYP-D3(BJ) against ωB97M-V": {"on_each_member's_sign": {"agree": 3, "disagree": 0}, "on_each_pair's_order": {"agree": 2, "disagree": 0, "too_close_to_tell": 1}, "mean_difference": 0.02, "mean_absolute_difference_as_percent_of_the_mean_size": 1.7, "mean_absolute_difference_in_changes_between_members_as_percent_of_their_mean_size": 7.7}, "CCSD(T) against ωB97M-V": {"on_each_member's_sign": {"agree": 2, "disagree": 0}, "on_each_pair's_order": {"agree": 1, "disagree": 0}, "mean_difference": -0.115, "mean_absolute_difference_as_percent_of_the_mean_size": 9.5, "mean_absolute_difference_in_changes_between_members_as_percent_of_their_mean_size": 12.5}}}]}